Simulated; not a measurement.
{"formula": "LiFeF5", "space_group": "C2/c", "property": "magnetic ground state among collinear orders", "method": {"name": "r²SCAN+U (U = 2.5 eV on Fe)", "program": "dft", "known_error": "On oxides and halides with a U in our tests, it told rightly whether a magnet has a net moment or is an antiferromagnet in 158 of 184, missed measured ordered moments by 0.3 μB on average, and gave an order to 10 of 11 that really have none. Its competing phases and elements may have used any of our builds. Put on one zero, their energies agreed within 0.13 meV per atom in nine of ten, but about one magnetic run in fifty ended in another state."}, "notes": ["The moments are spins alone, and a site's is that within a sphere whose radius is about 0.4 of its atom's shortest bond.", "A label such as F2 counts that element's sites, in the structure's order.", "In our tests on five chlorides and bromides, the gap in r²SCAN with a U was up to 1.5 eV too narrow. We have tested no fluoride, whose gap may be several eV too narrow."], "caution": "Some of these results are doubtful; see the notes after them.", "structure": {"cell": {"a": 8.399, "b": 5.808, "c": 7.575, "beta": 118.56}, "sites": [["Li", "4e", 0, 0.4746, 0.25], ["Fe", "4a", 0, 0, 0], ["F", "4e", 0, 0.1149, 0.25], ["F", "8f", 0.0381, 0.2891, 0.9547], ["F", "8f", 0.2354, 0.048, 0.6378]], "relaxed_in": "r²SCAN+U (U = 2.5 eV on Fe)", "starting_structure": "a calculated one from the Materials Project"}, "values": {"magnetic_order": "antiferromagnetic", "kind_of_order_is_decided_in_this_method": true, "net_moment_μB_per_formula_unit": 0.0, "site_moments_μB": {"Fe": [3.24, -3.24], "F2": [0.03, -0.03], "F3": [0.04, -0.04]}, "list_of_orders": [{"order": "the ground state's order (spins opposed in all of the Fe–Fe pairs at 3.79 Å, none at 5.03 Å and none at 5.81 Å)", "energy_meV_per_magnetic_atom": -42}, {"order": "spins opposed in all of the Fe–Fe pairs at 3.79 Å, half at 5.03 Å and none at 5.81 Å", "energy_meV_per_magnetic_atom": -41}, {"order": "spins opposed in all of the Fe–Fe pairs at 3.79 Å, all at 5.03 Å and none at 5.81 Å", "energy_meV_per_magnetic_atom": -41}, {"order": "spins opposed in all of the Fe–Fe pairs at 3.79 Å, half at 5.03 Å and all at 5.81 Å", "energy_meV_per_magnetic_atom": -41}, {"order": "parallel spins", "energy_meV_per_magnetic_atom": 0}]}, "ground_state": {"method": "r²SCAN+U", "program": "dft", "energy_above_hull_meV_per_atom": 13}, "notes_on_the_results": {"notes": ["By their coarse meshes of k-points, the list's energies can be several meV off.", "Spins are opposed in all of the Fe–Fe pairs at 3.79 Å and in none at 5.02 Å. The spins form alternating (1 0 −1) layers, 3.4 Å apart. The pairs that F bridges at over 140° are Fe–F–Fe at 3.79 Å (141°), all opposed.", "This is the lowest state found from 11 collinear starts. The list's distances and energies, per Fe, are from rougher runs with fewer k-points, on the structure relaxed from parallel spins. With the two compared states relaxed and with the full k-points, this state lies 45 meV per Fe below parallel spins. The list leaves out further states, from −22 up.", "The electrons with a U may settle in several states, and this is the lowest that a search found in this cell."]}}